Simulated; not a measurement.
{"series": "A molecule breaks one of a surface atom's bonds (the etchant: H₂O; the proton's relay: none; the surface: Si₀.₅Ge₀.₅(100)-(2×1), with one H on each dimer atom; the site: 4; the atom's end groups at first: (OH); the kind of bond: one to the solid; the earlier steps' gas: H₂O)", "what_changes": "the number of earlier steps on that atom, and where an atom has unlike bonds the one that breaks", "about": "These values are gathered from the members' own records, and the series may have further members that aren't given here. A pair of members is compared in the methods that have both. The methods disagree on it if two put it in opposite orders, each by more than any stated margin, and it's otherwise too close to tell if one is within that margin. Signs are counted likewise. A percentage is null where the mean size is within the margin. Agreement between methods doesn't show that they're right.", "quantities": [{"quantity": "the barrier from the lowest earlier minimum on the surface to the saddle, in eV", "methods_and_checks": ["Plane-wave PAW DFT on slabs in VASP 6.6.1, with no zero-point terms. A learned potential proposed the structures, r²SCAN+rVV10 converged them, and any other method is a single point on those. Where 17 saddles from the same search were set against experiments, mostly for small molecules on silicon and metals, r²SCAN+rVV10's energy from the gas was off by 0.38 eV on average (70% of their mean size), and too low in 16. Against seven measured activation energies of eliminations from silanes, halodisilanes and germanes in the gas, r²SCAN+rVV10 with zero-point terms was off by 0.18 eV on average (8%), and missed our mark on the changes between like reactions (0.28 eV off, or about 100% of their mean size). On those molecules ωB97M-V (7%) and CCSD(T) (5%) met our marks. The highest step of one atom's removal didn't predict the measured activation energies of eight whole etches of Si and SiO₂, and missed our mark. Three of those, all by halogens or their atoms, had a stage for which no path to a stable product was found, and the other five were off by 0.8 eV on average (about 80%). These checks, and any counts of repeated searches, are from calculations in our DFT code, another code. The quickest 26 of 28 steps that were searched afresh in both codes had the same sort of outcome, though in one a search found only a part of the path. Their r²SCAN+rVV10 barriers and other energies differed by a mean 0.018 eV (under 2%), and by at most 0.05 eV but for two reaction energies (0.13 and 0.28 eV), whose searches probably found different products. The other 2 weren't compared. RPBE has no dispersion term, so can put a state that dispersion binds, as it does a large adsorbed molecule, far too high. The methods' agreement is therefore also counted without it. A value “on a cluster” is a hybrid's on the slab, corrected to the named method on a cluster that is cut from it, and so isn't independent of that hybrid's."], "members": [{"member": "0, (*Ge)₂(*GeH)Si(OH), bond to *Ge (a back bond)", "note": "Its own record lists a doubt.", "r²SCAN+rVV10": 1.42, "HSE06-D3(BJ)": 1.49, "rev-vdW-DF2": 1.37, "RPBE": 1.54, "ωB97M-V on a cluster": 1.49}, {"member": "0, (*Ge)₂(*GeH)Si(OH), bond to *GeH (a dimer bond)", "note": "Its own record lists a doubt.", "r²SCAN+rVV10": 1.23, "HSE06-D3(BJ)": 1.29, "rev-vdW-DF2": 1.19, "RPBE": 1.42, "ωB97M-V on a cluster": 1.26}, {"member": "1, (*Ge)₂Si(OH)₂, bond to *Ge (a back bond)", "note": "Its own record lists a doubt.", "r²SCAN+rVV10": 1.11, "HSE06-D3(BJ)": 1.15, "rev-vdW-DF2": 1.08, "RPBE": 1.28, "ωB97M-V on a cluster": 1.15}, {"member": "2, (*Ge)Si(OH)₃, bond to *Ge (a back bond)", "note": "Its own record lists a doubt. Earlier steps left its group in a pit, and the value includes the relief of any strain there.", "r²SCAN+rVV10": 1.13, "HSE06-D3(BJ)": 1.22, "rev-vdW-DF2": 1.09, "RPBE": 1.15, "ωB97M-V on a cluster": 1.19}], "agreement": {"margin": 0.03, "all methods but RPBE and ωB97M-V on a cluster": {"on_each_member's_sign": {"agree": 4, "disagree": 0}, "on_each_pair's_order": {"agree": 5, "disagree": 0, "too_close_to_tell": 1}}, "all methods": {"on_each_member's_sign": {"agree": 4, "disagree": 0}, "on_each_pair's_order": {"agree": 5, "disagree": 1}}, "HSE06-D3(BJ) against r²SCAN+rVV10": {"on_each_member's_sign": {"agree": 4, "disagree": 0}, "on_each_pair's_order": {"agree": 5, "disagree": 0, "too_close_to_tell": 1}, "mean_difference": 0.065, "mean_absolute_difference_as_percent_of_the_mean_size": 5.3, "mean_absolute_difference_in_changes_between_members_as_percent_of_their_mean_size": 15.5}, "rev-vdW-DF2 against r²SCAN+rVV10": {"on_each_member's_sign": {"agree": 4, "disagree": 0}, "on_each_pair's_order": {"agree": 5, "disagree": 0, "too_close_to_tell": 1}, "mean_difference": -0.04, "mean_absolute_difference_as_percent_of_the_mean_size": 3.3, "mean_absolute_difference_in_changes_between_members_as_percent_of_their_mean_size": 5.8}, "RPBE against r²SCAN+rVV10": {"on_each_member's_sign": {"agree": 4, "disagree": 0}, "on_each_pair's_order": {"agree": 5, "disagree": 0, "too_close_to_tell": 1}, "mean_difference": 0.125, "mean_absolute_difference_as_percent_of_the_mean_size": 10.2, "mean_absolute_difference_in_changes_between_members_as_percent_of_their_mean_size": 54.4}, "ωB97M-V on a cluster against r²SCAN+rVV10": {"on_each_member's_sign": {"agree": 4, "disagree": 0}, "on_each_pair's_order": {"agree": 5, "disagree": 0, "too_close_to_tell": 1}, "mean_difference": 0.05, "mean_absolute_difference_as_percent_of_the_mean_size": 4.1, "mean_absolute_difference_in_changes_between_members_as_percent_of_their_mean_size": 13.6}}}, {"quantity": "the largest rise on the whole way from the reactants to the products, any desorption included, in eV", "methods_and_checks": ["Plane-wave PAW DFT on slabs in VASP 6.6.1, with no zero-point terms. A learned potential proposed the structures, r²SCAN+rVV10 converged them, and any other method is a single point on those. Where 17 saddles from the same search were set against experiments, mostly for small molecules on silicon and metals, r²SCAN+rVV10's energy from the gas was off by 0.38 eV on average (70% of their mean size), and too low in 16. Against seven measured activation energies of eliminations from silanes, halodisilanes and germanes in the gas, r²SCAN+rVV10 with zero-point terms was off by 0.18 eV on average (8%), and missed our mark on the changes between like reactions (0.28 eV off, or about 100% of their mean size). On those molecules ωB97M-V (7%) and CCSD(T) (5%) met our marks. The highest step of one atom's removal didn't predict the measured activation energies of eight whole etches of Si and SiO₂, and missed our mark. Three of those, all by halogens or their atoms, had a stage for which no path to a stable product was found, and the other five were off by 0.8 eV on average (about 80%). These checks, and any counts of repeated searches, are from calculations in our DFT code, another code. The quickest 26 of 28 steps that were searched afresh in both codes had the same sort of outcome, though in one a search found only a part of the path. Their r²SCAN+rVV10 barriers and other energies differed by a mean 0.018 eV (under 2%), and by at most 0.05 eV but for two reaction energies (0.13 and 0.28 eV), whose searches probably found different products. The other 2 weren't compared. RPBE has no dispersion term, so can put a state that dispersion binds, as it does a large adsorbed molecule, far too high. The methods' agreement is therefore also counted without it. A value “on a cluster” is a hybrid's on the slab, corrected to the named method on a cluster that is cut from it, and so isn't independent of that hybrid's."], "members": [{"member": "0, (*Ge)₂(*GeH)Si(OH), bond to *Ge (a back bond)", "note": "Its own record lists a doubt.", "r²SCAN+rVV10": 1.42, "HSE06-D3(BJ)": 1.49, "rev-vdW-DF2": 1.37, "RPBE": 1.54, "ωB97M-V on a cluster": 1.49}, {"member": "0, (*Ge)₂(*GeH)Si(OH), bond to *GeH (a dimer bond)", "note": "Its own record lists a doubt.", "r²SCAN+rVV10": 1.23, "HSE06-D3(BJ)": 1.29, "rev-vdW-DF2": 1.19, "RPBE": 1.42, "ωB97M-V on a cluster": 1.26}, {"member": "1, (*Ge)₂Si(OH)₂, bond to *Ge (a back bond)", "note": "Its own record lists a doubt.", "r²SCAN+rVV10": 1.11, "HSE06-D3(BJ)": 1.15, "rev-vdW-DF2": 1.08, "RPBE": 1.28, "ωB97M-V on a cluster": 1.15}, {"member": "2, (*Ge)Si(OH)₃, bond to *Ge (a back bond)", "note": "Its own record lists a doubt. Earlier steps left its group in a pit, and the value includes the relief of any strain there.", "r²SCAN+rVV10": 1.13, "HSE06-D3(BJ)": 1.22, "rev-vdW-DF2": 1.09, "RPBE": 1.15, "ωB97M-V on a cluster": 1.19}], "agreement": {"margin": 0.03, "all methods but RPBE and ωB97M-V on a cluster": {"on_each_member's_sign": {"agree": 4, "disagree": 0}, "on_each_pair's_order": {"agree": 5, "disagree": 0, "too_close_to_tell": 1}}, "all methods": {"on_each_member's_sign": {"agree": 4, "disagree": 0}, "on_each_pair's_order": {"agree": 5, "disagree": 1}}, "HSE06-D3(BJ) against r²SCAN+rVV10": {"on_each_member's_sign": {"agree": 4, "disagree": 0}, "on_each_pair's_order": {"agree": 5, "disagree": 0, "too_close_to_tell": 1}, "mean_difference": 0.065, "mean_absolute_difference_as_percent_of_the_mean_size": 5.3, "mean_absolute_difference_in_changes_between_members_as_percent_of_their_mean_size": 15.5}, "rev-vdW-DF2 against r²SCAN+rVV10": {"on_each_member's_sign": {"agree": 4, "disagree": 0}, "on_each_pair's_order": {"agree": 5, "disagree": 0, "too_close_to_tell": 1}, "mean_difference": -0.04, "mean_absolute_difference_as_percent_of_the_mean_size": 3.3, "mean_absolute_difference_in_changes_between_members_as_percent_of_their_mean_size": 5.8}, "RPBE against r²SCAN+rVV10": {"on_each_member's_sign": {"agree": 4, "disagree": 0}, "on_each_pair's_order": {"agree": 5, "disagree": 0, "too_close_to_tell": 1}, "mean_difference": 0.125, "mean_absolute_difference_as_percent_of_the_mean_size": 10.2, "mean_absolute_difference_in_changes_between_members_as_percent_of_their_mean_size": 54.4}, "ωB97M-V on a cluster against r²SCAN+rVV10": {"on_each_member's_sign": {"agree": 4, "disagree": 0}, "on_each_pair's_order": {"agree": 5, "disagree": 0, "too_close_to_tell": 1}, "mean_difference": 0.05, "mean_absolute_difference_as_percent_of_the_mean_size": 4.1, "mean_absolute_difference_in_changes_between_members_as_percent_of_their_mean_size": 13.6}}}, {"quantity": "the saddle's energy from the gas, in eV", "methods_and_checks": ["Plane-wave PAW DFT on slabs in VASP 6.6.1, with no zero-point terms. A learned potential proposed the structures, r²SCAN+rVV10 converged them, and any other method is a single point on those. Where 17 saddles from the same search were set against experiments, mostly for small molecules on silicon and metals, r²SCAN+rVV10's energy from the gas was off by 0.38 eV on average (70% of their mean size), and too low in 16. Against seven measured activation energies of eliminations from silanes, halodisilanes and germanes in the gas, r²SCAN+rVV10 with zero-point terms was off by 0.18 eV on average (8%), and missed our mark on the changes between like reactions (0.28 eV off, or about 100% of their mean size). On those molecules ωB97M-V (7%) and CCSD(T) (5%) met our marks. The highest step of one atom's removal didn't predict the measured activation energies of eight whole etches of Si and SiO₂, and missed our mark. Three of those, all by halogens or their atoms, had a stage for which no path to a stable product was found, and the other five were off by 0.8 eV on average (about 80%). These checks, and any counts of repeated searches, are from calculations in our DFT code, another code. The quickest 26 of 28 steps that were searched afresh in both codes had the same sort of outcome, though in one a search found only a part of the path. Their r²SCAN+rVV10 barriers and other energies differed by a mean 0.018 eV (under 2%), and by at most 0.05 eV but for two reaction energies (0.13 and 0.28 eV), whose searches probably found different products. The other 2 weren't compared. RPBE has no dispersion term, so can put a state that dispersion binds, as it does a large adsorbed molecule, far too high. The methods' agreement is therefore also counted without it. A value “on a cluster” is a hybrid's on the slab, corrected to the named method on a cluster that is cut from it, and so isn't independent of that hybrid's."], "members": [{"member": "0, (*Ge)₂(*GeH)Si(OH), bond to *Ge (a back bond)", "note": "Its own record lists a doubt.", "r²SCAN+rVV10": 0.89, "HSE06-D3(BJ)": 0.99, "rev-vdW-DF2": 0.88, "RPBE": 1.38, "ωB97M-V on a cluster": 1.01}, {"member": "0, (*Ge)₂(*GeH)Si(OH), bond to *GeH (a dimer bond)", "note": "Its own record lists a doubt.", "r²SCAN+rVV10": 0.69, "HSE06-D3(BJ)": 0.79, "rev-vdW-DF2": 0.7, "RPBE": 1.26, "ωB97M-V on a cluster": 0.78}, {"member": "1, (*Ge)₂Si(OH)₂, bond to *Ge (a back bond)", "note": "Its own record lists a doubt.", "r²SCAN+rVV10": 0.6, "HSE06-D3(BJ)": 0.69, "rev-vdW-DF2": 0.6, "RPBE": 1.06, "ωB97M-V on a cluster": 0.71}, {"member": "2, (*Ge)Si(OH)₃, bond to *Ge (a back bond)", "note": "Its own record lists a doubt. Earlier steps left its group in a pit, and the value includes the relief of any strain there.", "r²SCAN+rVV10": 0.66, "HSE06-D3(BJ)": 0.79, "rev-vdW-DF2": 0.66, "RPBE": 0.99, "ωB97M-V on a cluster": 0.77}], "agreement": {"margin": 0.03, "all methods but RPBE and ωB97M-V on a cluster": {"on_each_member's_sign": {"agree": 4, "disagree": 0}, "on_each_pair's_order": {"agree": 5, "disagree": 0, "too_close_to_tell": 1}}, "all methods": {"on_each_member's_sign": {"agree": 4, "disagree": 0}, "on_each_pair's_order": {"agree": 4, "disagree": 1, "too_close_to_tell": 1}}, "HSE06-D3(BJ) against r²SCAN+rVV10": {"on_each_member's_sign": {"agree": 4, "disagree": 0}, "on_each_pair's_order": {"agree": 5, "disagree": 0, "too_close_to_tell": 1}, "mean_difference": 0.105, "mean_absolute_difference_as_percent_of_the_mean_size": 14.8, "mean_absolute_difference_in_changes_between_members_as_percent_of_their_mean_size": 13.3}, "rev-vdW-DF2 against r²SCAN+rVV10": {"on_each_member's_sign": {"agree": 4, "disagree": 0}, "on_each_pair's_order": {"agree": 5, "disagree": 0, "too_close_to_tell": 1}, "mean_difference": 0.0, "mean_absolute_difference_as_percent_of_the_mean_size": 0.7, "mean_absolute_difference_in_changes_between_members_as_percent_of_their_mean_size": 6.7}, "RPBE against r²SCAN+rVV10": {"on_each_member's_sign": {"agree": 4, "disagree": 0}, "on_each_pair's_order": {"agree": 4, "disagree": 1, "too_close_to_tell": 1}, "mean_difference": 0.463, "mean_absolute_difference_as_percent_of_the_mean_size": 65.1, "mean_absolute_difference_in_changes_between_members_as_percent_of_their_mean_size": 83.3}, "ωB97M-V on a cluster against r²SCAN+rVV10": {"on_each_member's_sign": {"agree": 4, "disagree": 0}, "on_each_pair's_order": {"agree": 5, "disagree": 0, "too_close_to_tell": 1}, "mean_difference": 0.108, "mean_absolute_difference_as_percent_of_the_mean_size": 15.1, "mean_absolute_difference_in_changes_between_members_as_percent_of_their_mean_size": 10.0}}}, {"quantity": "the adsorption energy, in eV", "methods_and_checks": ["Plane-wave PAW DFT on slabs in VASP 6.6.1, with no zero-point terms. A learned potential proposed the structures, r²SCAN+rVV10 converged them, and any other method is a single point on those. Where 17 saddles from the same search were set against experiments, mostly for small molecules on silicon and metals, r²SCAN+rVV10's energy from the gas was off by 0.38 eV on average (70% of their mean size), and too low in 16. Against seven measured activation energies of eliminations from silanes, halodisilanes and germanes in the gas, r²SCAN+rVV10 with zero-point terms was off by 0.18 eV on average (8%), and missed our mark on the changes between like reactions (0.28 eV off, or about 100% of their mean size). On those molecules ωB97M-V (7%) and CCSD(T) (5%) met our marks. The highest step of one atom's removal didn't predict the measured activation energies of eight whole etches of Si and SiO₂, and missed our mark. Three of those, all by halogens or their atoms, had a stage for which no path to a stable product was found, and the other five were off by 0.8 eV on average (about 80%). These checks, and any counts of repeated searches, are from calculations in our DFT code, another code. The quickest 26 of 28 steps that were searched afresh in both codes had the same sort of outcome, though in one a search found only a part of the path. Their r²SCAN+rVV10 barriers and other energies differed by a mean 0.018 eV (under 2%), and by at most 0.05 eV but for two reaction energies (0.13 and 0.28 eV), whose searches probably found different products. The other 2 weren't compared. RPBE has no dispersion term, so can put a state that dispersion binds, as it does a large adsorbed molecule, far too high. The methods' agreement is therefore also counted without it. A value “on a cluster” is a hybrid's on the slab, corrected to the named method on a cluster that is cut from it, and so isn't independent of that hybrid's."], "members": [{"member": "0, (*Ge)₂(*GeH)Si(OH), bond to *Ge (a back bond)", "note": "Its own record lists a doubt.", "r²SCAN+rVV10": -0.54, "HSE06-D3(BJ)": -0.5, "rev-vdW-DF2": -0.49, "RPBE": -0.16, "ωB97M-V on a cluster": -0.48}, {"member": "0, (*Ge)₂(*GeH)Si(OH), bond to *GeH (a dimer bond)", "note": "Its own record lists a doubt.", "r²SCAN+rVV10": -0.53, "HSE06-D3(BJ)": -0.5, "rev-vdW-DF2": -0.49, "RPBE": -0.16, "ωB97M-V on a cluster": -0.48}, {"member": "1, (*Ge)₂Si(OH)₂, bond to *Ge (a back bond)", "note": "Its own record lists a doubt.", "r²SCAN+rVV10": -0.51, "HSE06-D3(BJ)": -0.47, "rev-vdW-DF2": -0.48, "RPBE": -0.21, "ωB97M-V on a cluster": -0.45}, {"member": "2, (*Ge)Si(OH)₃, bond to *Ge (a back bond)", "note": "Its own record lists a doubt. Earlier steps left its group in a pit, and the value includes the relief of any strain there.", "r²SCAN+rVV10": -0.48, "HSE06-D3(BJ)": -0.43, "rev-vdW-DF2": -0.42, "RPBE": -0.16, "ωB97M-V on a cluster": -0.42}], "agreement": {"margin": 0.03, "all methods but RPBE and ωB97M-V on a cluster": {"on_each_member's_sign": {"agree": 4, "disagree": 0}, "on_each_pair's_order": {"agree": 2, "disagree": 0, "too_close_to_tell": 4}}, "all methods": {"on_each_member's_sign": {"agree": 4, "disagree": 0}, "on_each_pair's_order": {"agree": 0, "disagree": 0, "too_close_to_tell": 6}}, "HSE06-D3(BJ) against r²SCAN+rVV10": {"on_each_member's_sign": {"agree": 4, "disagree": 0}, "on_each_pair's_order": {"agree": 2, "disagree": 0, "too_close_to_tell": 4}, "mean_difference": 0.04, "mean_absolute_difference_as_percent_of_the_mean_size": 7.8, "mean_absolute_difference_in_changes_between_members_as_percent_of_their_mean_size": 30.0}, "rev-vdW-DF2 against r²SCAN+rVV10": {"on_each_member's_sign": {"agree": 4, "disagree": 0}, "on_each_pair's_order": {"agree": 2, "disagree": 0, "too_close_to_tell": 4}, "mean_difference": 0.045, "mean_absolute_difference_as_percent_of_the_mean_size": 8.7, "mean_absolute_difference_in_changes_between_members_as_percent_of_their_mean_size": 50.0}, "RPBE against r²SCAN+rVV10": {"on_each_member's_sign": {"agree": 4, "disagree": 0}, "on_each_pair's_order": {"agree": 0, "disagree": 0, "too_close_to_tell": 6}, "mean_difference": 0.343, "mean_absolute_difference_as_percent_of_the_mean_size": 66.5, "mean_absolute_difference_in_changes_between_members_as_percent_of_their_mean_size": 145.0}, "ωB97M-V on a cluster against r²SCAN+rVV10": {"on_each_member's_sign": {"agree": 4, "disagree": 0}, "on_each_pair's_order": {"agree": 2, "disagree": 0, "too_close_to_tell": 4}, "mean_difference": 0.0575, "mean_absolute_difference_as_percent_of_the_mean_size": 11.2, "mean_absolute_difference_in_changes_between_members_as_percent_of_their_mean_size": 15.0}}}, {"quantity": "the reaction energy, in eV", "methods_and_checks": ["Plane-wave PAW DFT on slabs in VASP 6.6.1, with no zero-point terms. A learned potential proposed the structures, r²SCAN+rVV10 converged them, and any other method is a single point on those. Where 17 saddles from the same search were set against experiments, mostly for small molecules on silicon and metals, r²SCAN+rVV10's energy from the gas was off by 0.38 eV on average (70% of their mean size), and too low in 16. Against seven measured activation energies of eliminations from silanes, halodisilanes and germanes in the gas, r²SCAN+rVV10 with zero-point terms was off by 0.18 eV on average (8%), and missed our mark on the changes between like reactions (0.28 eV off, or about 100% of their mean size). On those molecules ωB97M-V (7%) and CCSD(T) (5%) met our marks. The highest step of one atom's removal didn't predict the measured activation energies of eight whole etches of Si and SiO₂, and missed our mark. Three of those, all by halogens or their atoms, had a stage for which no path to a stable product was found, and the other five were off by 0.8 eV on average (about 80%). These checks, and any counts of repeated searches, are from calculations in our DFT code, another code. The quickest 26 of 28 steps that were searched afresh in both codes had the same sort of outcome, though in one a search found only a part of the path. Their r²SCAN+rVV10 barriers and other energies differed by a mean 0.018 eV (under 2%), and by at most 0.05 eV but for two reaction energies (0.13 and 0.28 eV), whose searches probably found different products. The other 2 weren't compared. RPBE has no dispersion term, so can put a state that dispersion binds, as it does a large adsorbed molecule, far too high. The methods' agreement is therefore also counted without it. A value “on a cluster” is a hybrid's on the slab, corrected to the named method on a cluster that is cut from it, and so isn't independent of that hybrid's."], "members": [{"member": "0, (*Ge)₂(*GeH)Si(OH), bond to *Ge (a back bond)", "note": "Its own record lists a doubt. It's to the lowest product found. The path's own is -0.38 eV in r²SCAN+rVV10.", "r²SCAN+rVV10": -0.44, "HSE06-D3(BJ)": -0.25, "rev-vdW-DF2": -0.34, "RPBE": 0.1}, {"member": "0, (*Ge)₂(*GeH)Si(OH), bond to *GeH (a dimer bond)", "note": "Its own record lists a doubt. It's to the lowest product found. The path's own is -1.00 eV in r²SCAN+rVV10.", "r²SCAN+rVV10": -1.06, "HSE06-D3(BJ)": -0.92, "rev-vdW-DF2": -0.9, "RPBE": -0.36}, {"member": "1, (*Ge)₂Si(OH)₂, bond to *Ge (a back bond)", "note": "Its own record lists a doubt.", "r²SCAN+rVV10": -0.77, "HSE06-D3(BJ)": -0.61, "rev-vdW-DF2": -0.63, "RPBE": -0.23, "ωB97M-V on a cluster": -0.79}, {"member": "2, (*Ge)Si(OH)₃, bond to *Ge (a back bond)", "note": "Its own record lists a doubt. Earlier steps left its group in a pit, and the value includes the relief of any strain there.", "r²SCAN+rVV10": -0.9, "HSE06-D3(BJ)": -0.7, "rev-vdW-DF2": -0.72, "RPBE": -1.37, "ωB97M-V on a cluster": -0.89}], "agreement": {"margin": 0.03, "all methods but RPBE and ωB97M-V on a cluster": {"on_each_member's_sign": {"agree": 4, "disagree": 0}, "on_each_pair's_order": {"agree": 6, "disagree": 0}}, "all methods": {"on_each_member's_sign": {"agree": 3, "disagree": 1}, "on_each_pair's_order": {"agree": 5, "disagree": 1}}, "HSE06-D3(BJ) against r²SCAN+rVV10": {"on_each_member's_sign": {"agree": 4, "disagree": 0}, "on_each_pair's_order": {"agree": 6, "disagree": 0}, "mean_difference": 0.173, "mean_absolute_difference_as_percent_of_the_mean_size": 21.8, "mean_absolute_difference_in_changes_between_members_as_percent_of_their_mean_size": 10.6}, "rev-vdW-DF2 against r²SCAN+rVV10": {"on_each_member's_sign": {"agree": 4, "disagree": 0}, "on_each_pair's_order": {"agree": 6, "disagree": 0}, "mean_difference": 0.145, "mean_absolute_difference_as_percent_of_the_mean_size": 18.3, "mean_absolute_difference_in_changes_between_members_as_percent_of_their_mean_size": 13.1}, "RPBE against r²SCAN+rVV10": {"on_each_member's_sign": {"agree": 3, "disagree": 1}, "on_each_pair's_order": {"agree": 5, "disagree": 1}, "mean_difference": 0.328, "mean_absolute_difference_as_percent_of_the_mean_size": 71.0, "mean_absolute_difference_in_changes_between_members_as_percent_of_their_mean_size": 176.4}, "ωB97M-V on a cluster against r²SCAN+rVV10": {"on_each_member's_sign": {"agree": 2, "disagree": 0}, "on_each_pair's_order": {"agree": 1, "disagree": 0}, "mean_difference": -0.005, "mean_absolute_difference_as_percent_of_the_mean_size": 1.8, "mean_absolute_difference_in_changes_between_members_as_percent_of_their_mean_size": 23.1}}}]}